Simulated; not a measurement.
{"formula": "ScTi3S6", "space_group": "P-1", "property": "band gap", "method": {"name": "HSE06, without phonons or spin–orbit coupling", "program": "dft", "known_error": "In our tests on 44 magnetic insulators of 3d metals, HSE06 missed the measured gap, mostly an edge of absorption, by 0.7 eV on average, and was usually too wide."}, "notes": ["Whether the gap is direct is judged in the zone of the magnetic cell, which is twice as large as the crystal's primitive cell and folds its bands.", "HSE06 can hold up moments and open a false gap in a compound that is really a metal, as many with one d electron or a mixed valence are."], "caution": "The crystal's structure or ground state is in some doubt; see the notes after the results.", "values": {"band_gap_eV": 0.95, "gap_type": "indirect", "least_direct_gap_eV": 1.15, "sizes_of_the_largest_moments_within_atomic_spheres_μB": {"Ti": 0.74}}, "structure": {"cell": {"a": 5.995, "b": 6.013, "c": 7.017, "alpha": 65.45, "beta": 65.17, "gamma": 60.19}, "sites": [["Sc", "1a", 0, 0, 0], ["Ti", "1h", 0.5, 0.5, 0.5], ["Ti", "2i", 0.1605, 0.1911, 0.4892], ["S", "2i", 0.0909, 0.4174, 0.742], ["S", "2i", 0.2401, 0.9074, 0.2702], ["S", "2i", 0.4183, 0.762, 0.732]], "relaxed_in": "r²SCAN", "starting_structure": "a calculated one from the Open Quantum Materials Database"}, "ground_state": {"method": "r²SCAN", "program": "dft", "energy_above_hull_meV_per_atom": 29, "band_gap_eV": 0.0, "magnetic_order": "antiferromagnetic"}, "notes_on_the_results": {"notes": ["The structure was relaxed as a metal's, since r²SCAN leaves it no gap.", "The remaining notes are on the crystal's structure and ground state.", "The crystal's relaxation began in space group R-3 with 10 atoms in the primitive cell, and didn't keep that symmetry.", "DFT often gives a metal weak moments that the real one lacks, so this one's may not be real.", "Against the structure on which the magnetic orders were first compared, the lowest one's relaxation shifts atoms by up to 0.11 Å.", "The ground state's bands, in r²SCAN, touch or overlap only slightly, and that functional can close a real gap."]}, "run_times": {"this_property": ["HSE06 single point with band energies, 3 runs (20 atoms, 48 k-points, spin-polarised): from 2.0 min (bands at 3 k-points) to 2.4 min (bands at 7 k-points) on 32 vCPUs (AMD EPYC), summing to 6.5 min.", "PBEsol+U single point, 2 runs (20 atoms, 8 k-points, spin-polarised): 13 to 25 s each on 4 vCPUs (AMD EPYC).", "PBEsol+U search for the lowest filling of the orbitals (20 atoms, 8 k-points, spin-polarised, light settings): 2.6 min on 4 vCPUs (AMD EPYC).", "Together these used 3.7 vCPU-hours."]}}